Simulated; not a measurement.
{"formula": "HgGa2Te4", "space_group": "I-4", "property": "Seebeck coefficient against doping and temperature", "of": {"carriers": "holes"}, "method": {"name": "Boltzmann equation at a constant relaxation time, on HSE06's bands with spin–orbit coupling, as our own script fitted them to its levels and r²SCAN's", "program": "The DFT code and BoltzTraP2 26.3.1", "known_error": "In our tests on 16 doped crystals with gaps under 1 eV in r²SCAN, it missed 66 measured coefficients by 20 μV/K in the median, and nine in ten by under 70."}, "notes": ["BoltzTraP2 interpolated the bands from 269 k-points that symmetry leaves distinct, and misses further points near the edges by about 1 meV.", "Each mass is that of one parabolic band with as many holes and the same conductivity or Seebeck coefficient.", "The values without an axis are for grains of all orientations side by side.", "While one sign of carrier conducts, the coefficient depends on how the relaxation time changes with energy, and not on its length. The second set of values has scattering in proportion to the density of states, which in doped crystals missed measurements by more, nearly always falling short, and sometimes had the wrong sign.", "Doping only moves the Fermi level in the static crystal's bands, which is crude at 10²¹ per cm³. Phonon drag and polarons are left out, and whether the crystal can be so doped or so heated isn't calculated.", "The remaining notes are on the crystal's structure and ground state.", "Without spin–orbit coupling, a narrow gap in r²SCAN+rVV10 of a compound of Sb, Te, Hg or Tl can be too wide as well as too narrow.", "With spin–orbit coupling a gap in r²SCAN+rVV10 is usually too narrow, so it needn't be nearer the real one than the gap without."], "caution": "Some of these results are doubtful; see the notes after them.", "values": {"net_doping_per_cm3": [1e+18, 1e+19, 1e+20, 1e+21], "seebeck_coefficient_microvolt_per_K": {"300 K": [332, 172, 97, 36], "600 K": [504, 317, 174, 70], "900 K": [602, 408, 234, 98]}, "seebeck_coefficient_with_scattering_by_density_of_states_microvolt_per_K": {"300 K": [234, 67, 26, 14], "600 K": [364, 177, 62, 25], "900 K": [454, 262, 109, 36]}, "seebeck_coefficient_by_axis_microvolt_per_K": {"a": {"300 K": [323, 162, 93, 36], "600 K": [494, 308, 170, 69], "900 K": [594, 401, 230, 95]}, "c": {"300 K": [369, 205, 103, 37], "600 K": [532, 341, 182, 72], "900 K": [618, 423, 242, 105]}}, "conductivity_over_relaxation_time_1e18_per_ohm_m_s": {"300 K": [0.084, 0.69, 4.6, 38], "600 K": [0.055, 0.53, 4.4, 37], "900 K": [0.046, 0.45, 4.2, 35]}, "conductivity_over_relaxation_time_by_axis_1e18_per_ohm_m_s": {"a": {"300 K": [0.099, 0.79, 4.7, 38], "600 K": [0.06, 0.57, 4.6, 37], "900 K": [0.048, 0.47, 4.3, 35]}, "c": {"300 K": [0.053, 0.49, 4.3, 37], "600 K": [0.045, 0.45, 4.2, 36], "900 K": [0.042, 0.41, 4.0, 35]}}, "undoped_seebeck_coefficient_microvolt_per_K": {"600 K": -512, "900 K": -379}, "undoped_seebeck_coefficient_with_scattering_by_density_of_states_microvolt_per_K": {"600 K": -393, "900 K": -372}, "undoped_seebeck_coefficient_by_axis_microvolt_per_K": {"a": {"600 K": -510, "900 K": -398}, "c": {"600 K": -517, "900 K": -330}}, "undoped_conductivity_over_relaxation_time_1e18_per_ohm_m_s": {"600 K": 1.7e-05, "900 K": 0.0022}, "undoped_conductivity_over_relaxation_time_by_axis_1e18_per_ohm_m_s": {"a": {"600 K": 1.9e-05, "900 K": 0.0024}, "c": {"600 K": 1.4e-05, "900 K": 0.0019}}, "undoped_carriers_of_each_sign_per_cm3": {"600 K": 95000000000000.0, "900 K": 1.4e+16}, "fermi_level_below_the_valence_band_top_eV": {"300 K": [-0.03, 0.04, 0.16, 0.41], "600 K": [-0.15, -0.03, 0.13, 0.4], "900 K": [-0.3, -0.12, 0.08, 0.38]}, "conductivity_mass_in_electron_masses": {"300 K": [0.34, 0.41, 0.62, 0.75], "600 K": [0.51, 0.54, 0.63, 0.77], "900 K": [0.61, 0.62, 0.67, 0.81]}, "seebeck_mass_in_electron_masses": {"300 K": [0.28, 0.35, 0.74, 1.2], "600 K": [0.54, 0.58, 0.82, 1.2], "900 K": [0.78, 0.79, 0.92, 1.2]}, "highest_power_factor_over_relaxation_time_1e10_W_per_m_K2_s": {"300 K": 5.3, "600 K": 19, "900 K": 35}, "doping_at_that_power_factor_per_cm3": {"300 K": 6e+20, "600 K": 6e+20, "900 K": 7e+20}, "seebeck_coefficient_at_that_power_factor_microvolt_per_K": {"300 K": 49, "600 K": 91, "900 K": 120}, "with_a_coefficient_of_at_least_100_microvolt_per_K": {"highest_power_factor_over_relaxation_time_1e10_W_per_m_K2_s": {"300 K": 4.0, "600 K": 19}, "doping_at_that_power_factor_per_cm3": {"300 K": 9e+19, "600 K": 5e+20}, "seebeck_coefficient_at_that_power_factor_microvolt_per_K": {"300 K": 101, "600 K": 100}}, "gap_of_these_bands_eV": 1.25}, "structure": {"cell": {"a": 6.147, "c": 11.787}, "sites": [["Hg", "2a", 0, 0, 0], ["Ga", "2b", 0, 0, 0.5], ["Ga", "2c", 0, 0.5, 0.25], ["Te", "8g", 0.2223, 0.2491, 0.6392]], "relaxed_in": "r²SCAN+rVV10", "starting_structure": "a calculated one from the Materials Project"}, "ground_state": {"method": "r²SCAN+rVV10", "program": "dft", "energy_above_hull_meV_per_atom": 0, "magnetic_order": "none"}, "notes_on_the_results": {"notes": ["The bands are r²SCAN's, corrected by a fit to HSE06's own levels at 39 k-points. Near the edges the fit misses a point that is left out of it by about 3 meV, on average.", "The bands have a gap of 1.25 eV, against a gap of 0.90 eV in r²SCAN with spin–orbit coupling.", "Within 0.3 eV of their top, the valence bands have maxima at Γ (one valley) and at Γ (one valley, 0.16 eV lower).", "The undoped values hang on the gap, and the coefficient above all on the assumption that electrons and holes have the same relaxation time. At 600 and 900 K they hold only for a perfect crystal, since a real one's defects can outnumber so few carriers. At 600 K the coefficient can be tens of μV/K off, since the sums count no state over 18 kT from the Fermi level. At 300 K the gap is too wide for the sums to give them.", "The highest power factor is sought among the dopings of 10¹⁷ to 10²¹ per cm³ that give the coefficient the carriers' own sign, and leave the Fermi level within 0.5 eV of the gap. At 300 and 600 K its coefficient is under 100 μV/K in size, so the carriers' own conduction of heat would leave a poor thermoelectric."]}, "run_times": {"this_property": ["r²SCAN single point, 2 runs (7 atoms): 12 s (4×4×4 k-mesh) and 20 s (200 k-points) on 4 vCPUs (AMD EPYC).", "r²SCAN single point with band energies, 2 runs (7 atoms, 4×4×4 k-mesh): 15 s (bands at 24 k-points) and 21 s (bands at 62 k-points) on 4 vCPUs (AMD EPYC).", "r²SCAN+SOC single point with band energies, 4 runs (7 atoms, 4×4×4 k-mesh): from 12 s (bands at 34 k-points) to 36 s (bands at 120 k-points) on 16 vCPUs (AMD EPYC), summing to 91 s.", "r²SCAN+SOC single point with band energies (7 atoms, 4×4×4 k-mesh, bands at 5 k-points): 36 s on 4 vCPUs (Intel Xeon Platinum 8488C).", "Gaussian-process model of a hybrid's correction to the bands, 3 runs: 2 s each on 4 vCPUs (Intel Xeon), summing to 6 s.", "HSE06+SOC single point with band energies, 2 runs (7 atoms, 16 k-points, light settings): 78 s (bands at 19 k-points) and 1.9 min (bands at 15 k-points) on 16 vCPUs (AMD EPYC).", "BoltzTraP2, band interpolation and Boltzmann transport (7 atoms, 12 bands, 269 irreducible k-points): 15 s on 4 vCPUs (Intel Xeon).", "BoltzTraP2, band interpolation and search for valleys (7 atoms, 12 bands, 269 irreducible k-points): 11 s on 4 vCPUs (Intel Xeon).", "Together these used 84 vCPU-minutes."]}}